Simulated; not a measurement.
{"formula": "Cu3P", "space_group": "P6_3cm", "property": "Bader charges", "method": {"name": "r²SCAN, with Bader's analysis of the density", "program": "our DFT code", "known_error": "In our tests on over 100 crystals, our DFT code's and VASP's mean charges of an element differed by 0.01 e in the median, and by about 0.3 e at most, in perchlorates, where our DFT code's match a calculation with all the electrons."}, "notes": ["Sites are numbered by element in the order of the structure's list, and are given only where an element's atoms differ by 0.05 e or more.", "A Bader charge is not an oxidation state: in a salt it's usually smaller, and in an alloy it also counts how the atoms share the space.", "Our own script averages the atoms' charges, and gives any maximum of the density on a bond between two like atoms of a non-metal or metalloid to those atoms.", "Electrons between the atoms, as in an electride, count as an atom's unless the density has a maximum there.", "The remaining notes are on the crystal's structure and ground state.", "A real form can lie above another if it is made at high pressure or temperature. DFT can also misrank two forms, as r²SCAN puts rutile above anatase, and hcp Co above bcc."], "caution": "The crystal's structure or ground state is in some doubt; see the notes after the results.", "structure": {"cell": {"a": 6.911, "c": 7.131}, "sites": [["Cu", "2a", 0, 0, 0], ["Cu", "4b", "1/3", "2/3", 0.138], ["Cu", "6c", 0.2725, 0, 0.25], ["Cu", "6c", 0.3827, 0, 0.9014], ["P", "6c", 0.3311, 0, 0.5763]], "relaxed_in": "r²SCAN", "starting_structure": "a calculated one from the Materials Project"}, "values": {"mean_charges_e": {"Cu": 0.25, "P": -0.74}, "charges_of_unlike_sites_e": {"Cu1": 0.18, "Cu2": 0.23, "Cu3": 0.24, "Cu4": 0.28}, "mean_basin_volumes_Å3": {"Cu": 11.3, "P": 15.1}}, "ground_state": {"method": "r²SCAN", "program": "our DFT code", "energy_above_hull_meV_per_atom": 50, "magnetic_order": "none"}, "notes_on_the_results": {"notes": ["The remaining notes are on the crystal's structure and ground state.", "Another structure of this formula, one built by analogy with a form of Cu₃As, in space group I-43d, lies 39 meV per atom below the crystal."]}, "run_times": {"this_property": ["Our DFT code, r²SCAN single point with Bader charges (24 atoms, 7×7×7 k-mesh): 38 s on 16 vCPUs (AMD EPYC)."]}}